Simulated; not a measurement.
{"formula": "SrFeSn3", "space_group": "I4mm", "property": "optical response and colour of a metal", "method": {"name": "r²SCAN", "program": "dft", "known_error": "In our tests on 21 metals, its reflectance near 633 nm missed the measured one by 4 percentage points in the median, but by 19 to 28 in copper, TiN and AuAl₂, and in an earlier test by 38 in VN."}, "notes": ["The spectrum is that of independent particles, without local fields or spin–orbit coupling. The free electrons' damping isn't calculated, but taken as 0.1 eV. The transitions between bands are smeared by 0.1 eV, and their lifetimes, which would smooth peaks and dips, are left out.", "A reflectance is a flat surface's at normal incidence, and the colour is that of its mirror reflection in daylight. They and ε are means over polarisations. The film is free-standing and has that mean ε, and the sunlight is AM1.5G. The sphere is far smaller than the wavelength, and a value for a range is a mean over photon energy.", "These are the figures of the magnetic order that is given, and can change much with that order. The plasma energy and colour can be far off if the moments are false.", "The lowest plasmon is taken as the first energy at which ε₁ rises through zero with an ε₂ under 2, or under 5 if that zero is sharp. The strongest peak of energy loss can lie far higher. Over 8 eV ε₁ often grazes zero, so the plasmon can be many eV wide, and another zero could have counted. Its energy hasn't been tested against measurement.", "The remaining notes are on the crystal's structure and ground state.", "r²SCAN puts the magnetic metals Cr, Fe and Co too low in energy beside many of their compounds, so one that has been made can seem unstable, most of all where that element is among its competing phases. r²SCAN puts grey tin, the reference for Sn, about 0.1 eV per atom too far below white tin, the metal (against the real difference in Mehl et al., arXiv:2010.07168). So a metal's formation energy can be about 0.1 eV too high for each Sn atom, as our fit to measured intermetallics also finds, with a wide scatter. That changes its energy above the hull only where elemental Sn is a competing phase.", "r²SCAN can give a metal moments that are too large, or that the real one lacks, and can choose the wrong order."], "values": {"unscreened_plasma_energy_of_free_electrons_eV": 3.83, "least_unscreened_plasma_energy_over_polarisations_eV": 3.31, "polarisation_of_plasmon_and_onset": "across c", "lowest_plasmon_eV": 12.88, "interband_onset_eV": null, "reflectance_percent": {"450 nm": 55, "550 nm": 57, "633 nm": 56, "650 nm": 55}, "permittivity_at_633_nm": {"ε1": 1.1, "ε2": 24}, "interband_ε2": {"0.5 eV": 71, "0.75 eV": 42, "1 eV": 25, "1.25 eV": 23, "1.5 eV": 24, "2 eV": 24, "3 eV": 14, "5 eV": 7.0}, "colour_CIELAB": {"L*": 80, "a*": -1, "b*": 1, "C*": 1}, "sunlight_absorbed_by_an_opaque_piece_percent": 41, "daylight_through_a_10_nm_film_percent": 20, "width_of_hyperbolic_range_eV": 0.0, "absorption_of_a_small_sphere_in_water_um2_per_um3": {"400 to 700 nm": 15, "700 to 1350 nm": 5.7}, "mean_interband_ε2_from_800_to_2500_nm": 33}, "structure": {"cell": {"a": 4.85, "c": 10.99}, "sites": [["Sr", "2a", 0, 0, 0], ["Fe", "2a", 0, 0, 0.3302], ["Sn", "2a", 0, 0, 0.5597], ["Sn", "4b", 0, 0.5, 0.2453]], "relaxed_in": "r²SCAN", "starting_structure": "a calculated one from the Alexandria database"}, "ground_state": {"method": "r²SCAN", "program": "dft", "energy_above_hull_meV_per_atom": 170, "magnetic_order": "ferromagnetic"}, "notes_on_the_results": {"notes": ["The free electrons' plasma energy is 3.83 eV (4.1 across c and 3.3 along c). The plasmon is given for light polarised across c, where the crystal conducts best. That polarisation's ε₁ first rises through zero at 1.29 eV, but with an ε₂ of 21 that is too damped to count as a plasmon. The lowest zero that is sharp, or has little loss, is the plasmon at 12.88 eV.", "For light polarised across c, the ε₂ of the transitions between bands is already over 1 at 0.3 eV, the lowest energy that is looked at, so no onset is given. A clear window, in which it stays under 1 just above the plasmon, is looked for only where the plasmon lies under 5 eV.", "At 633 nm, by axis, ε is 3.5 + 24i across c and −3.7 + 24i along c. Depending on the polarisation, it reflects 54% across c and 60% along c, a contrast of 5 points by the unrounded values.", "The absorption of a small sphere of it in water has no strong, clear peak between 0.5 and 5 eV, but rises to 75 μm² per μm³ by 5 eV. The sphere's plasmon needs ε₁ near −3.5 and a small ε₂.", "From 1.60 eV to 2.08 eV, ε₁ is negative for one polarisation and positive for another, and that is the widest of several such stretches. But to count as hyperbolic it has to be larger in size than ε₂ in both, and no such range is 0.05 eV wide. Within that stretch it comes nearest at 1.95 eV, where ε is 3.7 + 24i across c and −3.6 + 24i along c."]}, "run_times": {"this_property": ["r²SCAN single point with independent-particle optics (5 atoms, 784 k-points, 392-point k-mesh for the optics, 83 bands, k·p interpolation between the k-points, spin-polarised): 96 s on 4 vCPUs (AMD EPYC)."]}}